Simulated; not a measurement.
{"formula": "NaPbCrCl6", "space_group": "P-31c", "property": "band gap", "method": {"name": "HSE06, without phonons or spin–orbit coupling, but for the values that name the coupling", "program": "dft", "known_error": "In our tests on 44 magnetic insulators of 3d metals, HSE06 missed the measured gap, mostly an edge of absorption, by 0.7 eV on average, and was usually too wide."}, "notes": ["HSE06's band edges were sought on its k-mesh, at points where the ground state's bands lie at or near their edges, and where its own levels pointed to a narrower gap. So a place that symmetry doesn't fix is usually taken from those bands, and is only rough.", "Excitations within a partly filled d shell can absorb light far below this gap.", "That is with the moments along c, and is only an estimate, since a magnet's band edges may be other states in the two methods.", "Coordinates of k are in the reciprocal axes of the conventional cell.", "The remaining notes are on the crystal's structure and ground state.", "r²SCAN+U+rVV10 can choose the wrong magnetic order, or give one to a crystal that really has none."], "caution": "The crystal's structure or ground state is in some doubt; see the notes after the results.", "structure": {"cell": {"a": 6.822, "c": 11.31}, "sites": [["Na", "2b", 0, 0, 0], ["Pb", "2c", "1/3", "2/3", 0.25], ["Cr", "2d", "2/3", "1/3", 0.25], ["Cl", "12i", 0.0572, 0.3808, 0.6274]], "relaxed_in": "r²SCAN+U+rVV10 (U = 1 eV on Cr)", "starting_structure": "a calculated one from the Alexandria database"}, "values": {"band_gap_eV": 3.25, "gap_type": "direct", "valence_top_at": "near k = (0.4, −0.2, 0.22)", "conduction_bottom_at": "near k = (0.4, −0.2, 0.22)", "least_direct_gap_eV": 3.25, "band_gap_with_spin_orbit_eV": 3.22, "sizes_of_the_largest_moments_within_atomic_spheres_μB": {"Cr": 2.76}}, "ground_state": {"method": "r²SCAN+U+rVV10", "program": "dft", "energy_above_hull_meV_per_atom": 49, "band_gap_eV": 2.28, "band_gap_with_spin_orbit_eV": 2.25, "magnetic_order": "ferromagnetic", "kind_of_order_is_decided_in_this_method": false}, "notes_on_the_results": {"notes": ["Both edges belong to the majority spin.", "The gap with spin–orbit coupling is HSE06's, less the 0.03 eV that the coupling takes from the gap in r²SCAN+U+rVV10 on this structure.", "The remaining notes are on the crystal's structure and ground state.", "The magnetic order is undecided, since the lowest states are too close to rank with confidence.", "The gap depends on the order: in r²SCAN+U+rVV10 and on the same k-points, another state, with opposed spins and no net moment, has a gap that is 0.10 eV wider."]}, "run_times": {"this_property": ["HSE06 single point with band energies (18 atoms, 18 k-points, bands at 6 k-points, spin-polarised): 49 s on 16 vCPUs (Intel Xeon)."]}}